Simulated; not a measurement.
{"series": "Permittivity and gap: anatase TiO₂ with 1 Bi for Ti in 8 formula units, made neutral, in the lowest arrangement found, stress-free", "what_changes": "what makes it neutral", "about": "These values are gathered from the members' own records, and the series may have further members that aren't given here. A pair of members is compared in the methods that have both. The methods disagree on it if two put it in opposite orders, each by more than any stated margin, and it's otherwise too close to tell if one is within that margin. Signs are counted likewise. A percentage is null where the mean size is within the margin. Agreement between methods doesn't show that they're right.", "quantities": [{"quantity": "1000 over the mean static permittivity", "methods_and_checks": ["DFT in VASP at 0 K, in small ordered cells, from structures that the learned potential PET-MAD proposed. Each functional has its own relaxations. A ferroelectric cell's permittivity is that of one frozen domain. So a dopant or strain that makes it more polar can lower it here, and yet raise it at room temperature, by bringing the Curie point nearer. No such permittivity has a check against measurements. Of the checks against measurements that bear on such cells, r²SCAN+rVV10 passed 1 and missed 3, as the members' records say. It missed the check of changes with doping and alloying. A doped cell is one arrangement in one shape of cell, either of which can decide the sign of a change."], "members": [{"member": "1 F for O", "note": "By formal charges, its ions' shifts give a polarisation in µC/cm² of 7.2 in r²SCAN+rVV10, 6.9 in PBEsol and 7.5 in the LDA. Its own record lists a doubt.", "r²SCAN+rVV10": 11.4, "PBEsol": 15.5, "LDA": 19.7}, {"member": "1 Ta for Ti", "note": "By formal charges, its ions' shifts give a polarisation in µC/cm² of 5.9 in r²SCAN+rVV10, 5.6 in PBEsol and 6.4 in the LDA. Its own record lists a doubt.", "r²SCAN+rVV10": 23.2, "PBEsol": 22.4, "LDA": 15.5}, {"member": "1 interstitial H", "note": "By formal charges, its ions' shifts give a polarisation in µC/cm² of 7.2 in r²SCAN+rVV10, 7.1 in PBEsol and 7.4 in the LDA. Its own record lists a doubt.", "r²SCAN+rVV10": 25.1, "PBEsol": 20.5, "LDA": 29.3}], "agreement": {"margin": 0.4, "all methods": {"on_each_member's_sign": {"agree": 3, "disagree": 0}, "on_each_pair's_order": {"agree": 1, "disagree": 2}}, "PBEsol against r²SCAN+rVV10": {"on_each_member's_sign": {"agree": 3, "disagree": 0}, "on_each_pair's_order": {"agree": 2, "disagree": 1}, "mean_difference": -0.433, "mean_absolute_difference_as_percent_of_the_mean_size": 15.9, "mean_absolute_difference_in_changes_between_members_as_percent_of_their_mean_size": 63.5}, "LDA against r²SCAN+rVV10": {"on_each_member's_sign": {"agree": 3, "disagree": 0}, "on_each_pair's_order": {"agree": 2, "disagree": 1}, "mean_difference": 1.6, "mean_absolute_difference_as_percent_of_the_mean_size": 33.8, "mean_absolute_difference_in_changes_between_members_as_percent_of_their_mean_size": 116.8}}}, {"quantity": "the permittivity between fields of ±1 MV/cm along the most polarisable axis", "methods_and_checks": ["DFT in VASP at 0 K, in small ordered cells, from structures that the learned potential PET-MAD proposed. Each functional has its own relaxations. Of the checks against measurements that bear on such cells, r²SCAN+rVV10 passed none and missed 1, as the members' records say. A doped cell is one arrangement in one shape of cell, either of which can decide the sign of a change."], "members": [{"member": "1 F for O", "note": "The field switches it in PBEsol. Its own record lists a doubt.", "r²SCAN+rVV10": 106.0, "PBEsol": 127.0, "LDA": 80.9}, {"member": "1 Ta for Ti", "note": "Its own record lists a doubt.", "r²SCAN+rVV10": 49.2, "PBEsol": 54.3, "LDA": 44.9}, {"member": "1 interstitial H", "note": "Its own record lists a doubt.", "r²SCAN+rVV10": 52.4, "PBEsol": 65.7, "LDA": 41.2}], "agreement": {"margin": 2.4, "all methods": {"on_each_member's_sign": {"agree": 3, "disagree": 0}, "on_each_pair's_order": {"agree": 2, "disagree": 1}}, "PBEsol against r²SCAN+rVV10": {"on_each_member's_sign": {"agree": 3, "disagree": 0}, "on_each_pair's_order": {"agree": 3, "disagree": 0}, "mean_difference": 13.1, "mean_absolute_difference_as_percent_of_the_mean_size": 19.0, "mean_absolute_difference_in_changes_between_members_as_percent_of_their_mean_size": 28.0}, "LDA against r²SCAN+rVV10": {"on_each_member's_sign": {"agree": 3, "disagree": 0}, "on_each_pair's_order": {"agree": 2, "disagree": 1}, "mean_difference": -13.5, "mean_absolute_difference_as_percent_of_the_mean_size": 19.6, "mean_absolute_difference_in_changes_between_members_as_percent_of_their_mean_size": 36.6}}}, {"quantity": "the gap, in eV", "methods_and_checks": ["DFT in VASP at 0 K, in small ordered cells, from structures that the learned potential PET-MAD proposed. Each functional has its own relaxations, but for the hybrids and any G₀W₀, which are on the r²SCAN+rVV10 structures. Of the checks against measurements that bear on such cells, HSE06 passed 1 and missed none, as the members' records say. A doped cell is one arrangement in one shape of cell, either of which can decide the sign of a change."], "members": [{"member": "1 F for O", "note": "Its own record lists a doubt.", "r²SCAN+rVV10": 1.95, "PBEsol": 1.6, "LDA": 1.54, "HSE06": 2.9, "dielectric-dependent hybrid": 2.89}, {"member": "1 Ta for Ti", "note": "Its own record lists a doubt.", "r²SCAN+rVV10": 1.9, "PBEsol": 1.57, "LDA": 1.44, "HSE06": 2.81, "dielectric-dependent hybrid": 2.83}, {"member": "1 interstitial H", "note": "Its own record lists a doubt.", "r²SCAN+rVV10": 2.04, "PBEsol": 1.67, "LDA": 1.69, "HSE06": 2.99, "dielectric-dependent hybrid": 2.96}], "agreement": {"margin": 0.02, "all methods": {"on_each_member's_sign": {"agree": 3, "disagree": 0}, "on_each_pair's_order": {"agree": 3, "disagree": 0}}, "PBEsol against r²SCAN+rVV10": {"on_each_member's_sign": {"agree": 3, "disagree": 0}, "on_each_pair's_order": {"agree": 3, "disagree": 0}, "mean_difference": -0.35, "mean_absolute_difference_as_percent_of_the_mean_size": 17.8, "mean_absolute_difference_in_changes_between_members_as_percent_of_their_mean_size": 28.6}, "LDA against r²SCAN+rVV10": {"on_each_member's_sign": {"agree": 3, "disagree": 0}, "on_each_pair's_order": {"agree": 3, "disagree": 0}, "mean_difference": -0.407, "mean_absolute_difference_as_percent_of_the_mean_size": 20.7, "mean_absolute_difference_in_changes_between_members_as_percent_of_their_mean_size": 78.6}, "HSE06 against r²SCAN+rVV10": {"on_each_member's_sign": {"agree": 3, "disagree": 0}, "on_each_pair's_order": {"agree": 3, "disagree": 0}, "mean_difference": 0.937, "mean_absolute_difference_as_percent_of_the_mean_size": 47.7, "mean_absolute_difference_in_changes_between_members_as_percent_of_their_mean_size": 28.6}, "dielectric-dependent hybrid against r²SCAN+rVV10": {"on_each_member's_sign": {"agree": 3, "disagree": 0}, "on_each_pair's_order": {"agree": 3, "disagree": 0}, "mean_difference": 0.93, "mean_absolute_difference_as_percent_of_the_mean_size": 47.4, "mean_absolute_difference_in_changes_between_members_as_percent_of_their_mean_size": 14.3}}}]}